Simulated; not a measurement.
{"formula": "CsNaAg2Po2", "space_group": "P-3m1", "property": "relaxed structure and formation energy", "method": {"name": "r²SCAN+rVV10", "program": "our DFT code", "known_error": "On compounds with a large volume per atom in our tests, it missed measured formation enthalpies by 0.06 eV per atom and volumes by 1.7% on average."}, "notes": ["A learned potential took the relaxation's first steps, and DFT finished it. No distortion of lower symmetry was looked for, except any that an order of spins or orbitals brings, so the crystal may be unstable against one.", "The hull is built from a list of measured and predicted phases of these elements, in the same method. Most of those were relaxed by a learned potential and then loosely by DFT, which in a few left the potential's cell as it was.", "In our tests the cohesive energies of 22 transition metals missed by 0.4 eV per atom on average, and a compound carries its elements' errors in proportion.", "Without spin–orbit coupling, which lowers free atoms of Tl, Pb, Bi and Po, the cohesive energy is too high.", "The density takes Po's mass number as 209.", "Our list of phases has no other structure of this formula, so none was compared.", "Nearly all the compounds of Po from which the hull is built are copies of like elements' compounds, so a missing competing phase is likelier than usual.", "Polonium has no stable isotope, so this crystal is radioactive.", "Without spin–orbit coupling, the gap in r²SCAN+rVV10 of a compound of Pb, Bi or Po can be far wider than the real one, as it is in PbTe and Bi₂Te₃.", "With spin–orbit coupling a gap in r²SCAN+rVV10 is usually too narrow, so it needn't be nearer the real one than the gap without."], "caution": "Some of these results are doubtful; see the notes after them.", "values": {"formation_energy_eV_per_atom": -0.563, "energy_above_hull_meV_per_atom": 15, "cohesive_energy_eV_per_atom": 2.75, "band_gap_eV": 0.33, "gap_is_direct": true, "least_direct_gap_eV": 0.33, "density_g_per_cm3": 6.8, "volume_Å3_per_atom": 32.15, "magnetic_order": "none", "formation_energy_with_spin_orbit_eV_per_atom": -0.501, "band_gap_with_spin_orbit_eV": 0.0, "states_at_fermi_level_with_spin_orbit_per_eV_per_atom": 0.002, "dimensions_of_bonding": 3, "is_polar": false, "nearest_neighbours_Å": {"Ag–Po": 2.92, "Na–Ag": 3.13, "Cs–Po": 3.88}, "neighbours": {"Cs": "6 Po at 3.88 Å and 6 Ag at 4.34 Å", "Na": "6 Ag at 3.13 Å and 6 Po at 3.44 Å", "Ag": "4 Po (3 at 2.92 and 1 at 3.21 Å), 3 Na at 3.13 Å, 3 Ag at 3.84 Å and 3 Cs at 4.34 Å", "Po": "4 Ag (3 at 2.92 and 1 at 3.21 Å), 3 Na at 3.44 Å and 3 Cs at 3.88 Å"}, "lowest_mixture_of_other_formulas": [{"formula": "Cs2Po3", "space_group": "Pnma", "share_of_atoms": 0.417, "formation_energy_eV_per_atom": -0.822, "structure_is_by_analogy": true}, {"formula": "Ag", "share_of_atoms": 0.333}, {"formula": "Na2Po", "space_group": "Fm-3m", "share_of_atoms": 0.25, "formation_energy_eV_per_atom": -0.943, "structure_is_by_analogy": true}], "energy_above_that_mixture_meV_per_atom": 15}, "structure": {"cell": {"a": 4.944, "c": 9.112}, "sites": [["Cs", "1a", 0, 0, 0], ["Na", "1b", 0, 0, 0.5], ["Ag", "2d", "1/3", "2/3", 0.3588], ["Po", "2d", "1/3", "2/3", 0.7113]], "relaxed_in": "r²SCAN+rVV10", "before_relaxation": {"source": "a guess, made by putting other elements into another crystal's structure, with its cell estimated from like compounds, by learned potentials and a fit to DFT's volumes", "space_group": "P-3m1", "cell": {"a": 5.003, "c": 9.364}, "sites": [["Cs", "1a", 0, 0, 0], ["Na", "1b", 0, 0, 0.5], ["Ag", "2d", "1/3", "2/3", 0.3518], ["Po", "2d", "1/3", "2/3", 0.7059]]}}, "notes_on_the_results": {"notes": ["The values with spin–orbit coupling rest on a further run, with no atom moved. All the others leave it out. In our tests on six compounds, our DFT code and VASP differed by 0.01 eV per atom on average in the coupling's effect on the formation energy. The states at the Fermi level that it has with the coupling are averaged over about 0.1 eV, and the mesh of k-points doesn't resolve so few.", "With a gap as narrow as this crystal's, r²SCAN+rVV10 can put the wrong valley lowest, as it does in Ge.", "The formation energy is relative to bcc Cs, bcc Na, fcc Ag and simple cubic Po.", "The relaxed crystal is itself among the listed phases, one built by analogy with a form of CsNaAg₂Te₂.", "No moments survive from a start with parallel spins.", "The band gap is direct, at Γ.", "With spin–orbit coupling it has no gap, as the valence and conduction bands touch."]}, "run_times": {"relaxation_and_ground_state": ["The learned potential PET-MAD, first guess at the structure, which DFT may not use (6 atoms): 11 s on 4 vCPUs (Intel Xeon).", "Our DFT code, r²SCAN+rVV10 single point, 6 runs (6 atoms): from 10 s (75 k-points, light settings) to 30 s (75 k-points, spin-polarised) on 4 vCPUs (Intel Xeon), summing to 1.9 min.", "Our DFT code, r²SCAN+rVV10 relaxation (6 atoms, 144 k-points, 8 steps): 2.0 min on 4 vCPUs (Intel Xeon).", "Our DFT code, r²SCAN+rVV10 single point with band energies (6 atoms, 196 k-points, bands at 110 k-points): 25 s on 16 vCPUs (Intel Xeon).", "Our DFT code, r²SCAN+rVV10 single point with band energies, 2 runs (6 atoms, 196 k-points, bands at 4 k-points): 19 to 21 s each on 4 vCPUs (Intel Xeon).", "Our DFT code, r²SCAN+rVV10+SOC single point with band energies (6 atoms, 75 k-points, bands at 7 k-points): 76 s on 4 vCPUs (Intel Xeon).", "Our DFT code, r²SCAN+rVV10+SOC single point with band energies (6 atoms, 75 k-points, with a search for the band edges over many further k-points): 1.8 min on 16 vCPUs (Intel Xeon).", "Our DFT code, r²SCAN+rVV10+SOC single point with density of states (6 atoms, 144 k-points, 1,152-point k-mesh for the density of states): 81 s on 16 vCPUs (Intel Xeon).", "Together these used 81 vCPU-minutes."]}}